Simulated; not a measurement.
{"formula": "BaVSbO6", "space_group": "P-31c", "property": "relaxed structure and formation energy", "method": {"name": "r²SCAN", "program": "dft", "known_error": "On oxides and halides in our tests, it missed measured formation enthalpies by 0.07 eV per atom and volumes by 1% on average. Its competing phases and elements may have used one too. Put on one zero, their energies agreed within 0.13 meV per atom in nine of ten, but about one magnetic run in fifty ended in another state."}, "notes": ["A learned potential took the relaxation's first steps, and DFT finished it. No distortion of lower symmetry was looked for, except any that an order of spins or orbitals brings, so the crystal may be unstable against one.", "The values with spin–orbit coupling rest on a further run, with no atom moved. All the others leave it out.", "The hull is built from a list of measured and predicted phases of these elements, in the same method. Most of those were relaxed by a learned potential and then loosely by DFT, which in a few left the potential's cell as it was.", "In our tests the cohesive energies of 22 transition metals missed by 0.4 eV per atom on average, and a compound carries its elements' errors in proportion.", "The formation energy is relative to bcc Ba, bcc V, rhombohedral Sb and O₂ molecules.", "Our list of phases has no other structure of this formula, so none was compared.", "The gap in r²SCAN is typically 20 to 30% too narrow, by our tests."], "values": {"formation_energy_eV_per_atom": -2.37, "energy_above_hull_meV_per_atom": 90, "cohesive_energy_eV_per_atom": 5.29, "band_gap_eV": 1.99, "gap_is_direct": true, "least_direct_gap_eV": 1.99, "density_g_per_cm3": 5.04, "volume_Å3_per_atom": 14.85, "magnetic_order": "none", "formation_energy_with_spin_orbit_eV_per_atom": -2.365, "band_gap_with_spin_orbit_eV": 1.99, "least_direct_gap_with_spin_orbit_eV": 1.99, "dimensions_of_bonding": 3, "is_polar": false, "nearest_neighbours_Å": {"V–O": 1.88, "Sb–O": 1.98, "Ba–O": 2.71}, "neighbours": {"Ba": "6 O at 2.71 Å [BaO₆ octahedron, angles 82 to 98°; 6 more O at 3.60 Å]", "V": "6 O at 1.88 Å [VO₆ octahedron, angles 81 to 102°]", "Sb": "6 O at 1.98 Å [SbO₆ octahedron, angles 76 to 102°]", "O": "1 V at 1.88 Å, 1 Sb at 1.98 Å (V–O–Sb 102°) and 1 Ba at 2.71 Å"}, "shortest_distances_of_other_pairs_Å": {"V–Sb": 3.0}, "lowest_mixture_of_other_formulas": [{"formula": "BaSb2O6", "space_group": "P-31m", "share_of_atoms": 0.5, "formation_energy_eV_per_atom": -2.075, "structure_is_from": "the Materials Project"}, {"formula": "BaV2O6", "space_group": "C222", "share_of_atoms": 0.5, "formation_energy_eV_per_atom": -2.843, "structure_is_from": "the Materials Project"}], "energy_above_that_mixture_meV_per_atom": 90}, "structure": {"cell": {"a": 5.197, "c": 11.428}, "sites": [["Ba", "2b", 0, 0, 0], ["V", "2c", "1/3", "2/3", 0.25], ["Sb", "2d", "2/3", "1/3", 0.25], ["O", "12i", 0.0142, 0.4034, 0.1543]], "relaxed_in": "r²SCAN", "before_relaxation": {"source": "a calculated one from the Alexandria database", "space_group": "P-31c", "cell": {"a": 5.276, "c": 11.556}, "sites": [["Ba", "2b", 0, 0, 0], ["V", "2c", "1/3", "2/3", 0.25], ["Sb", "2d", "2/3", "1/3", 0.25], ["O", "12i", 0.0136, 0.402, 0.154]]}}, "notes_on_the_results": {"notes": ["Through its 6 O, Ba shares corners with 6 V and 6 Sb. Through its 6 O, V shares edges with 3 Sb, and corners with 6 Ba. Through its 6 O, Sb shares edges with 3 V, and corners with 6 Ba.", "No moments survive from a start with parallel spins.", "The band gap is direct, at Γ."]}, "run_times": {"relaxation_and_ground_state": ["The learned potential PET-OMat, first guess at the structure, which DFT may not use (18 atoms): 7 s on 4 vCPUs (AMD EPYC).", "r²SCAN single point, 3 runs (18 atoms): from 8 s (32 k-points) to 17 s (196 k-points) on 4 vCPUs (AMD EPYC), summing to 42 s.", "r²SCAN relaxation (18 atoms, 48 k-points, 6 steps): 16 s on 4 vCPUs (AMD EPYC).", "r²SCAN single point with band energies, 2 runs (18 atoms, 48 k-points): 11 s (bands at 3 k-points) and 17 s (bands at 35 k-points) on 4 vCPUs (AMD EPYC).", "r²SCAN+SOC single point with band energies (18 atoms, 32 k-points, bands at 6 k-points): 10 s on 16 vCPUs (AMD EPYC).", "Together these used 8.9 vCPU-minutes."]}}